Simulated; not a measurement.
{"material": "amorphous Al₄₇Hf₃₅Si₁₈ oxide", "nominal_atomic_percent": {"Al": 17.0, "Hf": 12.66, "O": 63.83, "Si": 6.51}, "how_its_cells_were_made": "The learned potential PET-MAD-S 1.6 cooled 6 melts of about 99 atoms (starting temperature 4000 to 4400 K) at 89 to 98 K/ps, with its pressure corrected to DFT's, to 45% of their starting temperature, and then to 300 K in a few ps. VASP, in r²SCAN+rVV10 without spin, then relaxed each glass's atoms and volume at 0 K. Springs kept the hot anions from pairing. So fast a quench leaves more disorder than a real glass has, and the composition may really crystallise or unmix.", "cells": 6, "density": {"method": "The volume that VASP's r²SCAN+rVV10 gave after the learned potential's quench.", "known_error": "It was 4% from the measured density (root mean square) in 45 oxide glasses and dense films.", "g_per_cm3": 5.48}, "thermal_conductivity": {"method": "Calculated by the harmonic theory of Allen and Feldman, in r²SCAN+rVV10 without spin, by our plane-wave PAW DFT code. That relaxed each cell's atoms again at its volume, to 0.003 eV/Å, and found its force constants by perturbation theory, at 500 eV and Γ. They were interpolated to 4×4×4 wavevectors, with the long-ranged forces of the Born charges. A mode's diffusivity sums its couplings to the others by the heat flux, and we gave that sum's delta function a Gaussian's standard deviation of 1.3 to 1.4 meV, which is four spacings of the lower half of the modes. The modes have Bose–Einstein statistics, and the structure is frozen at every temperature. Anharmonicity, the long free paths of sound waves, any electrons' heat and a film's interfaces are left out.", "known_error": "It usually reads low, and it failed its check on films. For about 55 bulk oxide glasses at room temperature, it gave a median 0.8 of the measured value, and 0.65 to 1.1 for eight in ten. About a quarter of those were measured as diffusivities, which we multiplied by our own heat capacities. For 19 oxide and nitride films the median was 0.8 too, but that range was 0.5 to 1.6, and it predicted the changes between one laboratory's films no better than assuming none. In–Zn and In–Ga–Zn oxides read 0.45 to 0.75, and no oxide of Hf or Zr could be checked. Other temperatures are nearly unchecked, and the cold values can be much lower still, as Si₃N₄'s was at 100 K.", "numerical_tests": "In tests on three to fourteen oxide cells each, other k-points, a higher cutoff or HSE06 moved the value at 300 K by under 2%. Twice the atoms moved Al₂O₃'s by 2%, and SiO₂'s by −1 ± 8%. VASP's force constants, with our own sum, agreed within 3% in two cells.", "cautions": ["Some of these results are doubtful; see the notes after them."], "at_300_k_w_per_m_k": 0.849, "its_standard_error_over_the_cells": 0.02, "by_cell_at_300_k_w_per_m_k": {"1": 0.915, "2": 0.811, "3": 0.877, "4": 0.886, "5": 0.785, "6": 0.821}, "thermal_diffusivity_at_300_k_mm2_per_s": 0.361, "by_temperature_w_per_m_k": {"100 K": 0.368, "150 K": 0.539, "200 K": 0.673, "250 K": 0.774, "300 K": 0.849, "400 K": 0.948, "500 K": 1.01, "600 K": 1.04}, "notes_on_the_results": {"cautions": ["In cell 5, some interpolated modes away from Γ are imaginary, and are left out."]}}, "minimum_thermal_conductivity": {"method": "Cahill and Pohl's formula, for comparison, with the speeds of sound from Voigt's averages of VASP's r²SCAN+rVV10 elastic constants. For those a learned potential proposed how the ions follow a strain.", "known_error": "For about 75 oxides and nitrides, the value at 300 K was a median 1.0 times the measured one, and 0.7 to 1.6 for eight in ten. Such cells' Young's moduli average about a fifth under the measured ones, so the speeds are probably a tenth low.", "longitudinal_and_transverse_speeds_km_per_s": [5.38, 2.92], "at_300_k_w_per_m_k": 1.0, "at_high_temperature_w_per_m_k": 1.2}, "thermodynamics": {"method": "Our harmonic sums over the same r²SCAN+rVV10 modes of our DFT code, at constant volume.", "known_error": "They weren't checked against measurements. They leave out anharmonicity, expansion, the glass transition and the configurational entropy.", "heat_capacity_j_per_g_k": {"100 K": 0.153, "150 K": 0.243, "200 K": 0.32, "250 K": 0.381, "300 K": 0.429, "400 K": 0.496, "500 K": 0.537, "600 K": 0.563}, "vibrational_entropy_at_300_k_j_per_k_and_mole_of_atoms": 16.1, "zero_point_energy_mev_per_atom": 84.6}, "vibrations": {"method": "Our sums over the same harmonic r²SCAN+rVV10 modes and Allen–Feldman diffusivities of our DFT code, with the cells pooled. A participation ratio is 1 where all atoms share a mode's energy equally.", "known_error": "They weren't checked against measurements. In four cells of various glasses, VASP's wavenumbers agreed within about 5 cm⁻¹ (root mean square). So small a cell describes the lowest band poorly, and overstates a localised mode's participation ratio.", "columns": ["per cent of the modes", "their mean diffusivity in mm²/s", "per cent of the conductivity at 300 K", "their mean participation ratio at Γ", "per cent of the infrared intensity at Γ, by the Born charges of every cell"], "by_wavenumber_per_cm": {"0 to 100": [6.4, 0.616, 16.1, 0.17, 0.6], "100 to 200": [13.6, 0.397, 21.3, 0.3, 3.3], "200 to 300": [13.9, 0.369, 18.7, 0.43, 6.9], "300 to 400": [13.6, 0.355, 15.7, 0.42, 11.0], "400 to 500": [12.6, 0.317, 11.3, 0.38, 13.2], "500 to 600": [11.1, 0.288, 7.6, 0.35, 15.7], "600 to 700": [8.7, 0.26, 4.4, 0.29, 14.8], "700 to 800": [7.0, 0.247, 2.7, 0.23, 11.4], "800 to 900": [5.5, 0.203, 1.4, 0.14, 8.7], "900 to 1000": [4.1, 0.159, 0.6, 0.1, 6.2], "1000 to 1100": [2.7, 0.125, 0.2, 0.06, 6.0], "1100 to 1200": [0.7, 0.082, 0.0, 0.04, 2.1]}}, "dielectric_response": {"method": "Perturbation theory in r²SCAN+rVV10 by our DFT code, on a shifted 2×2×2 mesh, with the ions' part from the harmonic modes at Γ. One soft mode can dominate that part in a cell, so these are medians over every cell.", "known_error": "These weren't themselves checked against measurements. In 356 oxide cells both constants were a median 2% above those of a method in VASP, whose static constant erred by about 25% against measured oxides. That one was 1.6 to 1.8 times too high for five of nine films with much La or Zr, and only 0.4 to 0.6 of the four highest measured constants, those of Nb₂O₅, SrTa₂O₆, LaLuO₃ and a bismuth borate.", "electronic_dielectric_constant": 3.23, "static_dielectric_constant": 11.8, "mean_born_charges_e": {"Al": 2.9, "Hf": 4.66, "O": -2.03, "Si": 3.34}}, "run_times": ["r²SCAN+rVV10 relaxation, perturbation theory with a field and Allen–Feldman sums in our DFT code, 6 runs (97 to 102 atoms): 440 to 599 s each on 16 vCPUs (AMD EPYC)."]}